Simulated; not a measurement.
{"formula": "La3RhGa3Ge2", "space_group": "P-62m", "property": "electric field gradients and quadrupole couplings", "method": {"name": "r²SCAN", "program": "dft", "known_error": "In our tests on 74 crystals, 83 quadrupole couplings of various elements lay typically 10% from the measured ones, and within 25% four times in five, though small ones can be far off."}, "notes": ["The gradients are for atoms at rest. Vzz is the tensor's principal value of largest size. A coupling is the size of eQVzz/h, for the isotope's tabulated quadrupole moment Q (Stone, IAEA, INDC(NDS)-0833, 2021)."], "caution": "Some of these results are doubtful; see the notes after them.", "values": {"sites": {"La": {"Vzz_1e21_V_per_m2": -4.38, "asymmetry": 0.9, "isotope": "139La", "quadrupole_coupling_size_MHz": 21.8, "highest_NQR_line_MHz": 4.27}, "Rh": {"Vzz_1e21_V_per_m2": 1.36, "asymmetry": 0.0}, "Ga": {"Vzz_1e21_V_per_m2": -9.46, "asymmetry": 0.09, "Vzz_axis": "along c", "isotope": "69Ga", "quadrupole_coupling_size_MHz": 39.1, "highest_NQR_line_MHz": 19.6}, "Ge": {"Vzz_1e21_V_per_m2": -14.6, "asymmetry": 0.0, "isotope": "73Ge", "quadrupole_coupling_size_MHz": 69.3, "highest_NQR_line_MHz": 11.6}}}, "structure": {"cell": {"a": 7.305, "c": 4.381}, "sites": [["La", "3f", 0.4046, 0, 0], ["Rh", "1a", 0, 0, 0], ["Ga", "3g", 0.7801, 0, 0.5], ["Ge", "2d", "1/3", "2/3", 0.5]], "relaxed_in": "r²SCAN", "starting_structure": "a calculated one from the Alexandria database"}, "ground_state": {"method": "r²SCAN", "program": "dft", "energy_above_hull_meV_per_atom": 59, "magnetic_order": "none"}, "notes_on_the_results": {"notes": ["By Löwdin's projections, Ga's p orbital along the axis of Vzz holds 0.86 electrons, and the two across it 0.63 each on average. These counts move charge from anions to cations, so they compare only between sites with like neighbours, and to about 0.03 electron. In our tests such counts followed large changes of a gradient, but not always those of about 10%.", "At La, Rh and Ge, a coarser mesh of k-points may change the gradient by up to a quarter, or by 0.04 × 10²¹ V/m² where it is small.", "Where the asymmetry is near 1, Vzz's sign and axis say little."]}, "run_times": {"this_property": ["r²SCAN single point with electric field gradients (9 atoms, 2,299 k-points): 19 s on 16 vCPUs (AMD EPYC).", "r²SCAN single point with electric field gradients (9 atoms, 1,215 k-points): 53 s on 4 vCPUs (AMD EPYC).", "r²SCAN single point (9 atoms, 539 k-points): 33 s on 4 vCPUs (AMD EPYC).", "Together these used 11 vCPU-minutes."]}}